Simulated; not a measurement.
{"film": "Mo5Si3", "face": "Mo₅Si₃(110)", "precursor": "MoCl5", "co_reactants": ["SiH2Cl2"], "about": "A calculated cycle of thermal atomic layer deposition (ALD), in growth on one face of the film itself, so it says nothing of nucleation on another material. Its values are calculated, and use a measurement only where they say so. The precursor and the process may never have been tried, and volatility wasn't calculated. * marks an adsorbed species, (g) a gas and (s) a solid. Formulas show which atoms are joined, and no multiple bonds.", "caveat": "In rev-vdW-DF2's tests of this slab with Cl, CO and an adatom, a finer k-mesh than the energies' moved an energy of adsorption by up to 0.01 eV (0.7%), a wider cell (where the site was the same) by 0.010 eV (0.5%), and more held layers by 0.11 eV (5.8%), where the percentages are of those energies' mean size.", "series": ["Thermal ALD on Mo₅Si₃(110) with SiH2Cl2, in which the metal's precursor changes", "Thermal ALD on Mo₅Si₃(110) from MoCl5, in which the co-reactant changes", "Thermal ALD from MoCl5 and SiH2Cl2, in which the film or its face changes"], "conditions": "MoCl5 at 10 Pa for 2 s, then SiH2Cl2 at 100 Pa for 10 s, each followed by 5 s in vacuum.", "method": {"slab": "The slab was cut from the crystal at rev-vdW-DF2's lattice (a = 9.661, c = 4.905 Å), and is 6.8 Å thick, with its lowest 39% of atoms held and Si outermost. In rev-vdW-DF2 it had the lowest surface energy of 18 endings of 3 low-index faces that aren't polar, each in its smallest cell, at chemical potentials midway between those of the film's equilibria with its two neighbouring solids.", "dft": "Plane-wave PAW DFT in our DFT code. Each adsorbed fragment and each step was calculated alone on a slab about 11 to 14 Å wide. Learned potentials proposed poses and paths, and rev-vdW-DF2 gave the structures and the adsorbates' harmonic vibrations. r²SCAN+rVV10, optB88-vdW and RPBE are single points on those. optB88-vdW is close kin to rev-vdW-DF2, so their agreement shows little. RPBE has no dispersion, and can leave a molecule unbound on those structures, which acts as a false barrier to its landing, so its kinetics means little for bulky precursors.", "network": "The steps were listed by rule: the loss of each ligand, the scissions of small fragments, chosen transfers of H and of ligands, and the ways to volatile products. A step outside that list may be faster. A metal complex or silane that any of our cycles doses is taken only in the pose in which it lands, even where a step makes it on the face. Some have a form that is lower by 0.2 to about 2 eV, so such a step can be far too slow.", "rates": "Harmonic transition-state theory, on the adsorbates' own modes less a saddle's lowest, with those under 50 cm⁻¹ raised to that, and ideal gases with their full entropy. There's no tunnelling, and equivalent paths count once. Diffusion and a molecule's landing in its adsorbed state are assumed to have no barrier. An atom joins or leaves a solid, with no barrier, as a bare adatom. On a flat face a lone one usually lies well above the solid, so the last ligand may leave more easily at a real step or island. A metal atom can also do so with one of the face's O, as at a kink, and in a further run with one halogen. Either can give etching, which may or may not be real. Where DFT's layers of a compound film's own elements, or of Al or Zn, gather into islands, atoms also pass straight between those and the solids, which can speed etching as well as growth, though a step's values are a lone adatom's. Other atoms first have to leave theirs.", "simulation": "Our own mean-field rate equations, with 15 sites a nm² and nothing fitted to measurements, ran from the clean face for up to 100 cycles. Residues can go on building up for thousands, so even a growth that isn't marked as still changing may later fall, or stop. By-products never return, one with a metal, Si or B but no C or H leaves no faster than its vapour pressure in that functional allows (where it isn't also a reactant, and the calculated solids and 100 Pa of O2 can make it up; RPBE's is often many powers of ten above the others', and can give false etching), and the face keeps its structure. In a cycle, residues stay on top and block the face, and a solid that their chemical potentials favour is only noted. The precursor was also run by itself, on the steps that all its cycles on this face share, and once more with its metal's carbides, nitrides, oxides and phosphides free to grow and one atomic layer of the film within reach. Any carbon of its own can also become graphite, with no barrier, in a third such run, and in no other. In those three its own O, and its N except on a nitride, are crowded as its other fragments are. No other solid has a surface of its own, so the model can miss the growth of an oxide that ends a real window. The cycles ended sooner only where they repeated exactly, or were very slow to integrate. Any others are marked as still changing if their deposit varied by over 5% plus 0.005 atoms a nm² in the last 30, unless they swing. A swing's mean can depend on the time steps. The metal and each calculated compound of the film's two elements can grow, with no barrier to nucleation or to mixing, though a bare metal atom reaches a compound only through its pure solid, and one atomic layer of the earlier film can react in each cycle, or in the whole of a reactant's run by itself. Many windows rest on that depth. Si or B that nothing takes up stays adsorbed, so its dose limits itself by assumption. Bare foreign adatoms that are under 1e-20 a site name no solid, unless the face also holds islands of them, or bare carbon chains.", "crowding": "A fragment's binding weakens as in DFT's layers of it, or of one with the same two or more atoms other than H, and steeply beyond the densest, which a small cell can make too sharp for a large ligand. Any other, and NH3, is raised by the layer's spreading pressure times its van der Waals footprint, and if it's volatile by at most its binding. Any attraction in DFT's layers is left out, unless single atoms gather into islands. A gas with a calculated vapour pressure counts as volatile above 1e-4 Pa, a sharp switch that can itself start or stop the growth. Only this cycle's own layers lend their curves, so another cycle on this face may crowd the same fragment differently. A molecule that may lie on top of the layer takes almost no room, so one that evaporates slowly can pile up past a layer. A metal complex's saddle is raised as its reactants are, and any other by the mean of its two sides. There are no hydrogen bonds between unlike species, so NH3 and H2O are hindered too much. In 5678 of our rev-vdW-DF2 calculations of a fragment or a saddle in a layer of another, made after this rule was chosen, the mean rise was 0.52 eV, and 0.80 eV by this rule, whose mean error was 0.50 eV (77% of the rises' mean size). 40% of those layers were of O, CO, Cl or F, and 75% on pure metals. A full layer can jam, since a step's products need their whole size in it, which can give a false lack of growth. Growth can be very sensitive to those sizes: making one residue 7% smaller cut one cycle's a hundredfold, and giving fragments that differ only in H their own sizes, in place of one, moved some onsets by over 200 K, in several functionals alike. The model also assumes that H crowds only H, that bare metal atoms crowd only each other, that a co-reactant's own O, N, halogen, Si, B, Al or Zn species crowd only each other (but for O beside a halide or oxide precursor), and that all the rest crowd each other. In DFT's layers those groups do crowd each other. The assumption stands in for a real layer's defects and for reactions on top of it, so the groups' amounts can add up to more than a real face holds. One further run has a single group."}, "checks_against_measurements": ["This model missed our pass mark against published processes (70% of each outcome right, and temperatures within 50 K, better than guessing their median and 75% in order). So did an earlier version, whose cases guided its changes. It ran at its own doses, on flat faces, and is fitted to no case, but wasn't built blind to any. Growth counted, self-limited or not, at any temperature that the paper tried, unless one foreign solid stayed favoured. The figures are rev-vdW-DF2's. Its new cases are too few for a pass. Of 6 processes that grew the metal, it grew it in 3, but all of those are just old cases with one more dose. In 6 that grew an oxide or a nitride, it grew no metal, but nothing else either. For 7 precursors, its temperatures of decomposition were a mean 219 K from the published ones (42% of the absolute temperature; +162 K with its sign), or 120 K (23%; +40 K) if their carbon can become graphite, against 85 K for guessing their median. Many of the published ones are only upper bounds, and one is disputed. On the old cases, which are no test of the changes, it grew the metal in 19 of the 24 that did (RPBE in 4, and rev-vdW-DF2 in 2 if every adsorbate crowds every other), and wrongly in 3 of the 11 that didn't. It was off by 78 K (16%; +58 K) in 18 lowest reported temperatures of growth, against 47 K for guessing, and by 267 K (50%; +255 K) in 8 of decomposition, or 126 K (24%; +37 K) with graphite, against 86 K. Temperatures outside 50 to 650 °C count as those ends, and without graphite 9 of the 15 precursors didn't decompose below 650 °C. Most of the processes that grew the metal burn the ligands of Ru, Rh or Ir, and none confirms the model's growth from a chloride, or of a silicide or an aluminide.", "The model also missed our pass mark on published processes for Co, Cu, Ni, Pt, W and four nitrides, with no silicide or aluminide among them. They were listed beforehand, but the model was then changed after runs on closely related cycles, and a few weren't calculated. In rev-vdW-DF2 it grew the metal in 13 of 15 that did (7 if every adsorbate crowds every other, and 4 in RPBE), though two of those were only a Cu precursor's own decomposition. The count stayed at 13 until more of nitrogen's steps were added, which made it 14, but that came after these results had been seen, so the gain is no test. It grew the metal in just 2 of 12 more that had been set aside as poorer tests. It grew a conducting nitride in 2 of 10 that did, and only from 450 °C. Of 28 that gave an oxide, another nitride or nothing, it wrongly grew the conductor in 11 (4 with that crowding), and nothing in 14. With O₂ or O₃ as the only co-reactant, all 12 processes of Co, Cu, Ni and W really gave oxides, but it gave the metal in 7. It was off by a mean 122 K (23% of the absolute temperature; +89 K with its sign) in 11 lowest reported temperatures of growth, most of all on the nitrides, against 79 K for guessing their median. In 11 temperatures of decomposition, many only bounds and none on Cu or Ni, it was off by 264 K (51%; +264 K), or 135 K (26%; +84 K) with graphite, against 66 K. Those figures count as 650 °C the 2 that didn't grow below that, and the 7 that didn't decompose (1 with graphite).", "Against the tabulated enthalpies of 26 whole reactions of 12 precursors (halides, carbonyls and RuO₄), for each molecule of precursor, the mean absolute error was 1.57 eV (47% of the mean size) in rev-vdW-DF2, 1.59 (47%) in r²SCAN+rVV10, 1.94 (57%) in optB88-vdW and 1.76 (52%) in RPBE. Every one was too far uphill in every method, so the methods' spread doesn't show this error. VASP repeated three of them in all but RPBE, and was a further 0.05 to 0.36 eV uphill (2% to 13% of the error). In rev-vdW-DF2, 93 differences between them of over 0.3 eV (5.1 on average) were 15% off, and 95% had the right sign. So rev-vdW-DF2 missed our pass mark (0.5 eV and 15%). For 3 that burn two precursors' ligands, the mean absolute error was 5.53 eV (8.9% of the mean size) in rev-vdW-DF2, 4.46 (7.1%) in r²SCAN+rVV10, 5.67 (9.1%) in optB88-vdW and 4.88 (7.8%) in RPBE. So rev-vdW-DF2 missed our pass mark (the same).", "Against 15 barriers of small molecules on Ru, Rh, Ir and NiAl, derived from measurements (three are those of functionals that match molecular beams, one of them RPBE), the mean absolute error was 0.41 eV (46% of the mean size) in rev-vdW-DF2, 0.50 (55%) in r²SCAN+rVV10, 0.35 (39%) in optB88-vdW and 0.16 (18%) in RPBE. On average rev-vdW-DF2 put the 7 from the gas 0.56 eV (77%) too low, the 5 splittings on the surface 0.29 eV (31%) too low and the 3 recombinations 0.28 eV (22%) too high. In rev-vdW-DF2, 29 differences between them of over 0.2 eV (0.87 on average) were 58% off, and 86% had the right sign. So rev-vdW-DF2 missed our pass mark (0.2 eV and 25%, with differences under 50% off and 85% right in sign). RPBE met it. Trends between faces are barely tested. No measured case had a halogen, a precursor or a large ligand, or was on Mo or a silicide.", "Against 9 binding energies of H, O and small molecules on Ru, Rh and Ir, derived from measurements, the mean absolute error was 0.33 eV (29% of the mean size) in rev-vdW-DF2, 0.49 (43%) in r²SCAN+rVV10, 0.33 (29%) in optB88-vdW and 0.29 (25%) in RPBE. In rev-vdW-DF2, all of them were too strong. RPBE's error is mostly that of NH₃ and two alkanes, which it binds too weakly or not at all. In rev-vdW-DF2, 7 differences between them of over 0.2 eV (0.61 on average) were 25% off, and 100% had the right sign. So rev-vdW-DF2 missed our pass mark (0.2 eV and 25%, with differences under 50% off and 85% right in sign). Trends between faces are barely tested. No measured case had a halogen, a precursor or a large ligand, or was on Mo or a compound."], "this_network": {"fragments": 26, "steps": {"with a saddle": 29, "with an estimated top": 4, "dropped, since a fragment of theirs falls apart by itself": 1}, "layers": 7}, "how_steps_are_given": "Each functional's list is the reaction energy and the barrier (electronic, in eV), and log10 of the rate constant per second at 200, 300 and 400 °C. All are for the bare face, and count from reactants that lie apart, so crowding changes them. A rate is the constant times each reactant's coverage, and a landing's is for one site at its dose's pressure. The bonds and the prefactor are rev-vdW-DF2's, and the prefactor goes with the electronic barrier at 300 °C. The lists of fastest steps rank only scissions, chosen transfers and desorption, and not additions or most other reverse steps, which may be faster.", "cycle": {"simulation": "rev-vdW-DF2's at 400 °C", "outcome": "no growth of Mo5Si3; a dose converts or removes nearly all of the main solid within reach, so the amounts may depend on that assumed depth", "route": "A closed route for one unit of film, which doesn't run at any useful rate. It's pieced together from the commonest steps in any of that simulation's cycles, with a preference for taking up a co-reactant and for ordinary by-products.", "net": {"reaction": "5 MoCl5(g) + 37/4 SiH2Cl2(g) → Mo5Si3(s) + 25/4 SiCl4(g) + 37/2 HCl(g)", "electronic energy, and free energy at 200, 300 and 400 °C with each gas at 1 bar, in eV": {"rev-vdW-DF2": [-5.32, -10.76, -11.83, -12.89], "r²SCAN+rVV10": [-5.35, -10.79, -11.86, -12.92], "optB88-vdW": [-3.02, -8.46, -9.52, -10.59], "RPBE": [-4.65, -10.1, -11.16, -12.22]}, "agreement": "The functionals agree on the sign at 300 °C, where they differ by up to 2.34 eV, or 21% of its mean size.", "by_other_methods": {"about": "Enthalpy at 298 K, partly from measurement. The gases and the solid's free atoms are in each method, in Gaussians, with rev-vdW-DF2's vibrations. The atoms condense by their elements' measured enthalpies of sublimation (CRC Handbook, 2000), and a compound forms from its elements in rev-vdW-DF2. It has no spin–orbit coupling, whose lowering of a heavy atom would put deposition further downhill. No rate or simulation uses it. Against the tabulated enthalpies of 12 reductions of gaseous halides and oxides by H₂, the mean absolute error was 0.46 eV (20% of the mean size) in ωB97M-V, 0.55 (23%) in ωB97M(2) and 0.35 (15%) in CCSD(T). So ωB97M-V missed our pass mark (0.5 eV and 15%). On the 26 reactions by which the slabs' methods were checked, the mean absolute error was 0.72 eV (21% of the mean size) in ωB97M-V, 0.85 (25%) in ωB97M(2) and 0.32 (9.4%) in CCSD(T). On the 3 that burn ligands, the mean absolute error was 1.68 eV (2.7% of the mean size) in ωB97M-V, 1.68 (2.7%) in ωB97M(2) and 0.32 (2.1%) in CCSD(T) (on the 1 that gave a value). No scored case had Rh or Ir.", "enthalpy_at_25_°C_eV": {"CCSD(T)": -14.04, "ωB97M-V": -14.39, "ωB97M(2)": -12.04}}}, "doses": [{"dose": "MoCl5", "sum": "4.464 MoSi2(s) + 5 MoCl5(g) + 3 Si* → 1.893 Mo5Si3(s) + 25/4 SiCl4(g)", "steps": [{"step": "MoCl5(g) → MoCl5*", "times": "5", "rev-vdW-DF2": [-3.91, 0.0, 3.7, 3.6, 3.6], "r²SCAN+rVV10": [-4.12, 0.0, 3.7, 3.6, 3.6], "optB88-vdW": [-3.77, 0.0, 3.7, 3.6, 3.6], "RPBE": [-1.95, 0.0, 3.7, 3.6, 3.6]}, {"step": "MoCl5* → MoCl4* + Cl*, with no saddle by assumption", "times": "5", "note": "Many starts of MoCl5* fell apart as they relaxed on the learned potential PET-MAD, so the simulation lets it split and rejoin with no saddle, beside any path that has one. DFT didn't test that.", "reaction_energy_eV": {"rev-vdW-DF2": -1.13, "r²SCAN+rVV10": -1.15, "optB88-vdW": -1.16, "RPBE": -1.17}}, {"step": "MoCl4* → MoCl3* + Cl*, with no saddle by assumption", "times": "5", "note": "Many starts of MoCl4* fell apart as they relaxed on the learned potential PET-MAD, so the simulation lets it split and rejoin with no saddle, beside any path that has one. DFT didn't test that.", "reaction_energy_eV": {"rev-vdW-DF2": -1.36, "r²SCAN+rVV10": -1.41, "optB88-vdW": -1.38, "RPBE": -1.33}}, {"step": "MoCl3* → MoCl2* + Cl*", "times": "5", "rev-vdW-DF2": [-0.23, 0.62, 5.7, 6.8, 7.6], "r²SCAN+rVV10": [-0.28, 0.63, 5.5, 6.7, 7.5], "optB88-vdW": [-0.21, 0.65, 5.3, 6.5, 7.4], "RPBE": [-0.06, 0.66, 5.2, 6.4, 7.3], "bonds_at_the_saddle": "Mo–Cl 3.94 Å", "log10_prefactor": 12.3}, {"step": "MoCl2* → MoCl* + Cl*", "times": "5", "rev-vdW-DF2": [0.26, 1.24, 0.5, 2.8, 4.4], "r²SCAN+rVV10": [0.31, 1.38, -1.1, 1.5, 3.3], "optB88-vdW": [0.2, 1.19, 1.0, 3.2, 4.7], "RPBE": [-0.13, 0.89, 4.2, 5.9, 7.0], "bonds_at_the_saddle": "Mo–Cl 3.25 Å", "log10_prefactor": 13.7}, {"step": "5/7 MoSi2(s) → 1/7 Mo5Si3(s) + Si*", "times": "25/4", "reaction_energy_eV": {"rev-vdW-DF2": 0.76, "r²SCAN+rVV10": 0.83, "optB88-vdW": 0.7, "RPBE": 0.74}}, {"step": "MoCl* → Mo* + Cl*", "times": "5", "rev-vdW-DF2": [0.59, 1.43, -3.2, -0.5, 1.4], "r²SCAN+rVV10": [0.63, 1.49, -3.7, -1.0, 1.0], "optB88-vdW": [0.61, 1.47, -3.5, -0.8, 1.1], "RPBE": [0.8, 1.59, -4.8, -1.8, 0.2], "bonds_at_the_saddle": "Mo–Cl 3.58 Å", "log10_prefactor": 12.1}, {"step": "Cl* + Si* → SiCl*", "times": "25/4", "rev-vdW-DF2": [0.14, 1.08, 1.7, 3.7, 5.1], "r²SCAN+rVV10": [0.13, 1.22, 0.1, 2.4, 4.0], "optB88-vdW": [0.09, 1.03, 2.2, 4.1, 5.4], "RPBE": [-0.01, 0.91, 3.4, 5.1, 6.3], "bonds_at_the_saddle": "Si–Cl 2.17 Å", "log10_prefactor": 13.1}, {"step": "SiCl* + Cl* → SiCl2*", "times": "25/4", "rev-vdW-DF2": [0.33, 1.11, 1.0, 3.1, 4.5], "r²SCAN+rVV10": [0.36, 1.24, -0.3, 1.9, 3.6], "optB88-vdW": [0.3, 1.1, 1.1, 3.2, 4.6], "RPBE": [0.22, 1.1, 1.1, 3.1, 4.6], "bonds_at_the_saddle": "Si–Cl 3.04 Å", "log10_prefactor": 12.8}, {"step": "SiCl2* + Cl* → SiCl3*", "times": "25/4", "rev-vdW-DF2": [0.82, 1.13, 0.7, 2.8, 4.2], "r²SCAN+rVV10": [0.86, 1.19, 0.0, 2.3, 3.8], "optB88-vdW": [0.83, 1.15, 0.5, 2.6, 4.1], "RPBE": [0.8, 0.99, 2.1, 4.0, 5.2], "bonds_at_the_saddle": "Si–Cl 2.43 Å", "log10_prefactor": 12.7}, {"step": "SiCl3* + Cl* → SiCl4*", "times": "25/4", "rev-vdW-DF2": [1.62, 2.14, -9.8, -5.8, -3.0], "r²SCAN+rVV10": [1.55, 2.21, -10.5, -6.4, -3.5], "optB88-vdW": [1.54, 2.12, -9.6, -5.6, -2.9], "RPBE": [0.87, 1.73, -5.4, -2.2, 0.1], "bonds_at_the_saddle": "Si–Cl 2.23 Å", "log10_prefactor": 13.0}, {"step": "SiCl4* → SiCl4(g)", "times": "25/4", "rev-vdW-DF2": [0.4, 0.4, 12.0, 12.6, 12.9], "r²SCAN+rVV10": [0.43, 0.43, 11.8, 12.3, 12.7], "optB88-vdW": [0.51, 0.51, 10.8, 11.6, 12.1], "RPBE": [-0.22, 0.0, 13.0, 13.1, 13.1], "log10_prefactor": 16.1}, {"step": "Mo* → Mo(s)", "times": "5", "reaction_energy_eV": {"rev-vdW-DF2": -1.62, "r²SCAN+rVV10": -1.6, "optB88-vdW": -1.6, "RPBE": -1.41}}, {"step": "5/3 Mo(s) + Si* → 1/3 Mo5Si3(s)", "times": "3", "reaction_energy_eV": {"rev-vdW-DF2": -1.21, "r²SCAN+rVV10": -1.34, "optB88-vdW": -1.14, "RPBE": -1.21}}]}, {"dose": "SiH2Cl2", "sum": "0.8929 Mo5Si3(s) + 37/4 SiH2Cl2(g) → 4.464 MoSi2(s) + 37/2 HCl(g) + 3 Si*", "steps": [{"step": "SiH2Cl2(g) → SiH2Cl2*", "times": "37/4", "rev-vdW-DF2": [-1.37, 0.0, 4.9, 4.9, 4.8], "r²SCAN+rVV10": [-1.5, 0.0, 4.9, 4.9, 4.8], "optB88-vdW": [-1.27, 0.0, 4.9, 4.9, 4.8], "RPBE": [-0.47, 0.0, 4.9, 4.9, 4.7]}, {"step": "SiH2Cl2* → SiHCl2* + H*", "times": "37/4", "rev-vdW-DF2": [-0.76, 0.0, 12.4, 12.4, 12.4], "r²SCAN+rVV10": [-0.76, 0.01, 12.4, 12.4, 12.4], "optB88-vdW": [-0.81, 0.0, 12.4, 12.4, 12.4], "RPBE": [-0.77, 0.0, 12.5, 12.4, 12.4], "bonds_at_the_saddle": "Si–H 1.81 Å", "log10_prefactor": 12.4}, {"step": "SiHCl2* → SiHCl* + Cl*", "times": "37/4", "rev-vdW-DF2": [-0.21, 0.85, 3.8, 5.4, 6.5], "r²SCAN+rVV10": [-0.18, 0.96, 2.7, 4.4, 5.7], "optB88-vdW": [-0.24, 0.84, 3.9, 5.5, 6.6], "RPBE": [-0.08, 0.82, 4.1, 5.6, 6.7], "bonds_at_the_saddle": "Si–Cl 2.31 Å", "log10_prefactor": 12.9}, {"step": "SiHCl* → SiH* + Cl*", "times": "37/4", "rev-vdW-DF2": [-0.37, 0.78, 4.4, 5.8, 6.8], "r²SCAN+rVV10": [-0.42, 0.87, 3.4, 5.0, 6.1], "optB88-vdW": [-0.33, 0.82, 4.0, 5.5, 6.5], "RPBE": [-0.18, 0.97, 2.4, 4.2, 5.4], "bonds_at_the_saddle": "Si–Cl 2.83 Å", "log10_prefactor": 12.7}, {"step": "SiH* → Si* + H*", "times": "37/4", "rev-vdW-DF2": [0.0, 0.35, 9.8, 10.4, 10.8], "r²SCAN+rVV10": [0.0, 0.4, 9.2, 9.9, 10.4], "optB88-vdW": [0.08, 0.36, 9.7, 10.3, 10.7], "RPBE": [-0.04, 0.26, 10.7, 11.2, 11.5], "bonds_at_the_saddle": "Si–H 2.01 Å", "log10_prefactor": 13.5}, {"step": "Cl* + H* → HCl*", "times": "37/2", "rev-vdW-DF2": [1.91, 1.99, -6.9, -3.3, -0.7], "r²SCAN+rVV10": [2.05, 2.12, -8.4, -4.5, -1.8], "optB88-vdW": [1.91, 2.0, -7.1, -3.5, -0.9], "RPBE": [1.59, 1.82, -5.1, -1.8, 0.5], "bonds_at_the_saddle": "Cl–H 1.41 Å", "log10_prefactor": 14.2}, {"step": "HCl* → HCl(g)", "times": "37/2", "rev-vdW-DF2": [0.24, 0.24, 11.7, 12.0, 12.2], "r²SCAN+rVV10": [0.24, 0.24, 11.7, 12.0, 12.2], "optB88-vdW": [0.28, 0.28, 11.3, 11.7, 11.9], "RPBE": [-0.02, 0.0, 13.0, 13.1, 13.1], "log10_prefactor": 14.1}, {"step": "1/7 Mo5Si3(s) + Si* → 5/7 MoSi2(s)", "times": "25/4", "reaction_energy_eV": {"rev-vdW-DF2": -0.76, "r²SCAN+rVV10": -0.83, "optB88-vdW": -0.7, "RPBE": -0.74}}]}]}, "competing_reactions": {"fastest_steps_of_each_reactant_and_ligand": {"MoCl5*": [{"step": "MoCl5* → MoCl4* + Cl*, with no saddle by assumption", "values": "as above"}, {"step": "MoCl5* → MoCl4* + Cl*", "rev-vdW-DF2": [-1.13, 0.13, 11.6, 11.8, 12.0], "r²SCAN+rVV10": [-1.15, 0.13, 11.5, 11.8, 12.0], "optB88-vdW": [-1.16, 0.12, 11.7, 12.0, 12.1], "RPBE": [-1.17, 0.08, 12.1, 12.2, 12.3], "bonds_at_the_saddle": "Mo–Cl 2.99 Å", "log10_prefactor": 13.0}, {"step": "MoCl5* + Si* → MoCl4* + SiCl*", "note": "In DFT further bonds parted beyond its top.", "rev-vdW-DF2": [-0.99, 1.08, 1.6, 3.6, 5.0], "r²SCAN+rVV10": [-1.02, 1.15, 0.7, 2.9, 4.4], "optB88-vdW": [-1.07, 1.05, 1.8, 3.8, 5.2], "RPBE": [-1.18, 1.04, 1.9, 3.9, 5.2], "bonds_at_the_saddle": "Mo–Cl 4.17 Å, Cl–Si 2.17 Å", "log10_prefactor": 13.0}, {"step": "MoCl5* → MoCl5(g)", "rev-vdW-DF2": [3.91, 3.91, -21.5, -14.5, -9.5], "r²SCAN+rVV10": [4.12, 4.12, -23.8, -16.3, -11.1], "optB88-vdW": [3.77, 3.77, -20.0, -13.2, -8.4], "RPBE": [1.95, 1.95, -0.6, 2.8, 5.2], "log10_prefactor": 19.9}], "SiH2Cl2*": [{"step": "SiH2Cl2* → SiHCl2* + H*", "values": "as above"}, {"step": "SiH2Cl2* → SiH2Cl2(g)", "rev-vdW-DF2": [1.37, 1.37, 2.3, 4.8, 6.5], "r²SCAN+rVV10": [1.5, 1.5, 1.0, 3.7, 5.6], "optB88-vdW": [1.27, 1.27, 3.4, 5.7, 7.2], "RPBE": [0.47, 0.47, 12.0, 12.8, 13.1], "log10_prefactor": 16.9}, {"step": "SiH2Cl2* → SiH2Cl* + Cl*", "rev-vdW-DF2": [-0.91, 1.06, 1.5, 3.4, 4.8], "r²SCAN+rVV10": [-0.88, 1.18, 0.2, 2.4, 3.9], "optB88-vdW": [-0.99, 1.09, 1.1, 3.1, 4.6], "RPBE": [-0.8, 1.19, 0.1, 2.3, 3.8], "bonds_at_the_saddle": "Cl–Si 2.88 Å", "log10_prefactor": 12.8}]}, "the_precursor_alone": {"about": "One dose and purge of the precursor on the clean face at 400 °C, in rev-vdW-DF2's simulation.", "gases_given_off_less_taken_up_per_nm2": {"MoCl4(g)": 2600, "MoCl5(g)": -2600, "Cl2(g)": 1300, "SiCl4(g)": 5.6, "Cl(g)": 0.021}, "left_on_each_nm2": {"Cl*": 7.2}, "doubt": "For its gases to leave at 400 °C, the model's crowding has to weaken their binding: Cl2's by at least 2.6 eV. On a real face they may stay, or react in another way.", "one_of_its_routes": "MoCl5(g) → MoCl4(g) + 1/2 Cl2(g)", "steps": [{"step": "MoCl5(g) → MoCl5*", "values": "as above"}, {"step": "MoCl5* → MoCl4* + Cl*, with no saddle by assumption", "values": "as above"}, {"step": "MoCl4* → MoCl4(g)", "rev-vdW-DF2": [3.63, 3.63, -19.1, -12.5, -7.9], "r²SCAN+rVV10": [3.53, 3.53, -18.0, -11.6, -7.2], "optB88-vdW": [3.48, 3.48, -17.5, -11.2, -6.8], "RPBE": [1.77, 1.77, 0.8, 3.9, 6.0], "log10_prefactor": 19.4}, {"step": "2 Cl* → Cl2(g)", "times": "1/2", "note": "No minimum was found for Cl2*, whose pieces stand for it.", "rev-vdW-DF2": [4.95, 4.95, -36.1, -27.0, -20.7], "r²SCAN+rVV10": [5.28, 5.28, -39.6, -30.0, -23.2], "optB88-vdW": [5.01, 5.01, -36.7, -27.6, -21.2], "RPBE": [4.1, 4.1, -27.1, -19.6, -14.4], "log10_prefactor": 16.5}]}, "by_thermodynamics": {"about": "Each reactant's most favourable overall reaction by itself or with the film, whatever its rate, among the calculated solids and this network's gases, by rev-vdW-DF2's free energy at 300 °C.", "MoCl5": {"reaction": "19/16 Mo5Si3(s) + MoCl5(g) → 37/16 Mo3Si(s) + 5/4 SiCl4(g)", "electronic energy, and free energy at 200, 300 and 400 °C with each gas at 1 bar, in eV": {"rev-vdW-DF2": [-2.27, -2.26, -2.26, -2.26], "r²SCAN+rVV10": [-2.4, -2.4, -2.39, -2.39], "optB88-vdW": [-2.25, -2.24, -2.24, -2.23], "RPBE": [-2.17, -2.16, -2.16, -2.16]}, "agreement": "The functionals agree on the sign at 300 °C, where they differ by up to 0.23 eV, or 10% of its mean size."}, "SiH2Cl2": {"reaction": "1/14 Mo5Si3(s) + SiH2Cl2(g) → 5/14 MoSi2(s) + 1/2 SiCl4(g) + H2(g)", "electronic energy, and free energy at 200, 300 and 400 °C with each gas at 1 bar, in eV": {"rev-vdW-DF2": [-0.37, -0.54, -0.57, -0.6], "r²SCAN+rVV10": [-0.38, -0.55, -0.58, -0.61], "optB88-vdW": [-0.26, -0.43, -0.46, -0.49], "RPBE": [-0.23, -0.4, -0.43, -0.46]}, "agreement": "The functionals agree on the sign at 300 °C, where they differ by up to 0.15 eV, or 29% of its mean size."}}, "decomposition_in_the_gas": {"method": "Single points in Gaussian bases in our DFT code, on PBE0-D3(BJ) structures, for the single steps that a search with the learned potential OrbMol-v2 found likeliest. Saddles have transition-state theory's rates, and bonds that break without one a ceiling, from rejoining at every collision. The rates are for 10 Pa of the vapour in 100 Pa of N2, and are forward ones alone, so less is lost where the products rejoin. Surfaces, chains and routes of several steps aren't counted, and can be far faster. Against 5 measured rates of silanes' and aluminium alkyls' eliminations at high pressure, the rates were off by a mean factor of 18.1 in ωB97M-V, 19.8 in PBE0-D3(BJ) and 86.0 in r²SCAN-D4. As free-energy barriers, in ωB97M-V, 8 differences between them of over 0.2 eV (0.68 on average) were 29% off, and 100% had the right sign. So ωB97M-V missed our pass mark (tenfold, with differences under 50% off and 85% right in sign). No transition metal's rate was checked, nor the slowing at low pressure. These rates aren't in the simulation.", "MoCl5": {"fastest_at_400_°C": "MoCl5 → MoCl4 + Cl", "log10 of a ceiling on the calculated channels' forward rate per second at 200, 300 and 400 °C": {"ωB97M-V": [-2.2, 0.4, 2.0], "PBE0-D3(BJ)": [-3.7, -0.8, 1.1], "r²SCAN-D4": [-5.9, -2.4, -0.1], "ωB97M(2)": [-4.0, -1.0, 0.9], "CCSD(T)": [-3.0, -0.3, 1.5]}}, "SiH2Cl2": {"fastest_at_400_°C": "SiH2Cl2 → SiHCl + HCl", "log10 of the calculated channels' forward rate per second at 200, 300 and 400 °C": {"ωB97M-V": [-18.9, -13.3, -9.4], "PBE0-D3(BJ)": [-17.4, -12.1, -8.4], "r²SCAN-D4": [-18.2, -12.7, -8.9], "ωB97M(2)": [-19.7, -14.0, -10.0], "CCSD(T)": [-19.3, -13.6, -9.7]}}}}, "simulated_growth": {"about": "Simulated every 25 °C. Growth is the metal's atoms a nm² in the last cycle, and counts from 0.15. It's unlimited, as in chemical vapour deposition, if it's over 30 or if a dose of the precursor by itself still deposits over a quarter as much after 200 to 1,900 s of it, on the shared steps, which lack any traps or routes that this cycle's add. That deposit may then still be changing, by tenfold or more. What one reactant deposits otherwise is named at about that share, and etching is a net loss of the metal. Such rates assume an endless supply of gas. Self-limited growth needn't be saturated, since the cycle may clear the residues that stop a reactant by itself. A window is where growth is self-limited, the metal's share of the deposit is within 9 at.% of the film's, the precursor doesn't go on depositing with its residues, and no foreign solid is named. One is named only if it's favoured at the end of every dose (in unlimited growth, of the precursor's), among the elements and the incomplete set of compounds, nearly all binary, that were calculated. The face also has to hold over one atom a nm² of each of its foreign elements, even if only in whole ligands, so a solid may be favoured within a window too. Of several, the one that gains most for each of its atoms is named, though another may be more stable. All four functionals put every checked deposition from a halide, a carbonyl or RuO4 too far uphill, by about half of its enthalpy's mean size, so a lack of growth, or etching, may be false even where they agree.", "doubt": "MoCl4 leaves as fast as its vapour pressure in the model allows at 50 to 75 °C in optB88-vdW. That rate is an upper bound, and the pressure can be several powers of ten off, so any etching, onset or end of growth there is unsure. In rev-vdW-DF2 at 225 to 400 °C a dose converts or removes nearly all of the main solid in the one layer within reach, so with a deeper reach it might go on.", "rev-vdW-DF2": {"outcomes": {"50 to 200 °C": "no growth of Mo5Si3", "225 to 500 °C": "no growth of Mo5Si3; a dose converts or removes nearly all of the main solid within reach, so the amounts may depend on that assumed depth", "525 °C": "etching; a dose converts or removes nearly all of the main solid within reach, so the amounts may depend on that assumed depth", "550 to 600 °C": "no growth of Mo5Si3; a dose converts or removes nearly all of the main solid within reach, so the amounts may depend on that assumed depth", "625 to 650 °C": "etching; a dose converts or removes nearly all of the main solid within reach, so the amounts may depend on that assumed depth"}, "°C": [100, 150, 200, 250, 300, 350, 400], "Mo in a cycle": [0, 0, 0, 0, 0, 0, 0], "Si in a cycle": [0, 0, 0, 0, 0, 0, 0], "Mo from the precursor alone": [0, 0, 0, 0, 0, 0, 0], "where_the_film_loses_almost_only_Si,_which_can't_last": "125 °C", "at_400_°C_where_the_cycles_give_no_growth": {"left_on_each_nm2": {"Si*": 12, "Cl*": 3.0}}}, "r²SCAN+rVV10": {"outcomes": {"50 to 200 °C": "no growth of Mo5Si3", "225 to 500 °C": "no growth of Mo5Si3; a dose converts or removes nearly all of the main solid within reach, so the amounts may depend on that assumed depth", "525 to 650 °C": "etching; a dose converts or removes nearly all of the main solid within reach, so the amounts may depend on that assumed depth"}, "°C": [100, 150, 200, 250, 300, 350, 400], "Mo in a cycle": [0, 0, 0, 0, 0, 0, 0], "Si in a cycle": [0, -0.0065, 0, 0, 0, 0, 0], "Mo from the precursor alone": [0, 0, 0, 0, 0, 0, 0], "where_the_film_loses_almost_only_Si,_which_can't_last": "150 °C", "at_400_°C_where_the_cycles_give_no_growth": {"left_on_each_nm2": {"Si*": 11, "Cl*": 3.1, "SiCl*": 0.42}}}, "optB88-vdW": {"outcomes": {"50 to 200 °C": "no growth of Mo5Si3", "225 to 500 °C": "no growth of Mo5Si3; a dose converts or removes nearly all of the main solid within reach, so the amounts may depend on that assumed depth", "525 to 550 °C": "etching; a dose converts or removes nearly all of the main solid within reach, so the amounts may depend on that assumed depth", "575 to 600 °C": "no growth of Mo5Si3; a dose converts or removes nearly all of the main solid within reach, so the amounts may depend on that assumed depth", "625 to 650 °C": "etching; a dose converts or removes nearly all of the main solid within reach, so the amounts may depend on that assumed depth"}, "°C": [100, 150, 200, 250, 300, 350, 400], "Mo in a cycle": [0, 0, 0, 0, 0, 0, 0], "Si in a cycle": [0, 0, 0, 0, 0, 0, 0], "Mo from the precursor alone": [0, 0, 0, 0, 0, 0, 0], "at_400_°C_where_the_cycles_give_no_growth": {"left_on_each_nm2": {"Si*": 5.7, "Cl*": 3.0, "SiCl*": 0.15}}}, "RPBE": {"outcomes": {"50 to 225 °C": "no growth of Mo5Si3", "250 to 400 °C": "no growth of Mo5Si3; a dose converts or removes nearly all of the main solid within reach, so the amounts may depend on that assumed depth", "425 to 650 °C": "etching; a dose converts or removes nearly all of the main solid within reach, so the amounts may depend on that assumed depth"}, "°C": [100, 150, 200, 250, 300, 350, 400], "Mo in a cycle": [0, 0, 0, 0, 0, 0, -0.065], "Si in a cycle": [0, -0.0065, 0, 0, 0, 0, -0.04], "Mo from the precursor alone": [0, 0, 0, 0, 0, 0, -0.065], "still_changing_in_the_last_cycle": "300 °C", "where_the_film_loses_almost_only_Si,_which_can't_last": "150 °C", "at_400_°C_where_the_cycles_give_no_growth": {"left_on_each_nm2": {"Si*": 4.4, "Cl*": 0.56}}}, "rev-vdW-DF2, if every adsorbate crowds every other": {"50 to 350 °C": "no growth of Mo5Si3, with solid MoCl2 favoured", "375 to 425 °C": "no growth of Mo5Si3", "450 to 525 °C": "no growth of Mo5Si3; a dose converts or removes nearly all of the main solid within reach, so the amounts may depend on that assumed depth", "550 to 650 °C": "etching; a dose converts or removes nearly all of the main solid within reach, so the amounts may depend on that assumed depth"}, "rev-vdW-DF2, if a metal atom can join or leave the film with one halogen, as at a kink": {"50 to 200 °C": "no growth of Mo5Si3", "225 °C": "no growth of Mo5Si3; a dose converts or removes nearly all of the main solid within reach, so the amounts may depend on that assumed depth", "250 to 650 °C": "etching; a dose converts or removes nearly all of the main solid within reach, so the amounts may depend on that assumed depth"}}, "one_simulated_cycle": {"about": "Cycle 81 of rev-vdW-DF2's simulation at 400 °C, on each nm². Only the largest amounts are given.", "doses": [{"dose": "MoCl5", "gases_given_off_less_taken_up": {"MoCl4(g)": 2600, "MoCl5(g)": -2600, "Cl2(g)": 1300, "SiCl4(g)": 14, "SiCl2(g)": 8.2, "Cl(g)": 0.021}, "left_after_its_purge": {"Cl*": 7.2}, "change_in_solids": {"MoSi2(s)": -5.0, "Mo(s)": 5.0}}, {"dose": "SiH2Cl2", "gases_given_off_less_taken_up": {"SiH2Cl2(g)": -390000, "H2(g)": 390000, "SiCl2(g)": 390000, "SiHCl3(g)": 41, "HCl(g)": 15, "SiH3Cl(g)": 8.7, "SiCl4(g)": 0.094}, "left_after_its_purge": {"Si*": 12, "Cl*": 3.0}, "change_in_solids": {"MoSi2(s)": 5.0, "Mo(s)": -5.0}}]}, "simulated_window_up_to_400_°C": {"rev-vdW-DF2": "none", "r²SCAN+rVV10": "none", "optB88-vdW": "none", "RPBE": "none", "agreement": "No functional has one.", "rev-vdW-DF2, if every adsorbate crowds every other": "none", "rev-vdW-DF2, if a metal atom can join or leave the film with one halogen, as at a kink": "none"}}